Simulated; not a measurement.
{"formula": "Cu2SiSe3", "space_group": "Cc", "property": "infrared spectrum", "method": {"name": "r²SCAN, from the harmonic vibrations at Γ and the Born charges", "program": "dft", "known_error": "In our tests of r²SCAN on 200 measured infrared and Raman lines of 41 crystals, half of the frequencies were within 1.6% and nine in ten within 7%, soft ones worst, but no intensity was compared with a measurement."}, "notes": ["By symmetry, the optical modes are 16A′ + 17A″, seen in both Raman and infrared spectra.", "The lines are at their harmonic, transverse frequencies. Stability away from Γ wasn't calculated. Only some are described one by one, mostly the strongest. Intensities are areas, averaged over directions and for a mole of the formula as it's written. A relative one has the largest as 100. Brackets give the direction of the field that is absorbed. Only the main shares of the kinetic energy are given. A line with no motion named may still stretch bonds.", "The remaining notes are on the crystal's structure and ground state.", "r²SCAN puts Cu's and Ag's filled d levels too high, so such a compound's gap is typically 0.6 to 1.1 eV too narrow, and can close."], "caution": "Some of these results are doubtful; see the notes after them.", "structure": {"cell": {"a": 6.676, "b": 11.729, "c": 6.681, "beta": 108.48}, "sites": [["Cu", "4a", 0, 0.0869, 0], ["Cu", "4a", 0.0093, 0.2549, 0.5022], ["Si", "4a", 0.0264, 0.4152, 0.0232], ["Se", "4a", 0.383, 0.4153, 0.1219], ["Se", "4a", 0.3877, 0.0786, 0.1438], ["Se", "4a", 0.388, 0.2417, 0.6259]], "relaxed_in": "r²SCAN", "starting_structure": "a calculated one from the Materials Project"}, "values": {"infrared_active_lines": 33, "strongest_line_cm-1": 290, "its_intensity_km_per_mol": 384, "total_intensity_km_per_mol": 1225, "highest_polar_longitudinal_frequency_cm-1": 445, "lines": [{"frequency_cm-1": 53, "symmetry": "A″ (∥ b)", "relative_intensity": 0, "raman_active": true, "kinetic_energy": "Cu 57%, Se 41%"}, {"frequency_cm-1": 137, "symmetry": "A′ (⊥ b)", "relative_intensity": 4, "raman_active": true, "kinetic_energy": "Cu 66%, Se 30%", "motion": "stretches Cu–Se"}, {"frequency_cm-1": 198, "symmetry": "A′ (⊥ b)", "relative_intensity": 4, "raman_active": true, "kinetic_energy": "Se 70%, Cu 29%", "motion": "stretches Cu–Se"}, {"frequency_cm-1": 212, "symmetry": "A″ (∥ b)", "relative_intensity": 5, "raman_active": true, "kinetic_energy": "Se 75%, Cu 24%", "motion": "stretches Cu–Se"}, {"frequency_cm-1": 290, "symmetry": "A′ (⊥ b)", "relative_intensity": 100, "raman_active": true, "kinetic_energy": "Si 76%, Se 24%", "motion": "stretches Si–Se"}, {"frequency_cm-1": 345, "symmetry": "A″ (∥ b)", "relative_intensity": 5, "raman_active": true, "kinetic_energy": "Si 87%", "motion": "stretches Si–Se"}, {"frequency_cm-1": 366, "symmetry": "A″ (∥ b)", "relative_intensity": 63, "raman_active": true, "kinetic_energy": "Si 82%, Se 18%", "motion": "stretches Si–Se"}, {"frequency_cm-1": 387, "symmetry": "A′ (⊥ b)", "relative_intensity": 17, "raman_active": true, "kinetic_energy": "Si 83%, Se 17%", "motion": "stretches Si–Se"}, {"frequency_cm-1": 429, "symmetry": "A″ (∥ b)", "relative_intensity": 16, "raman_active": true, "kinetic_energy": "Si 83%, Se 17%", "motion": "stretches Si–Se"}, {"frequency_cm-1": 429, "symmetry": "A′ (⊥ b)", "relative_intensity": 82, "raman_active": true, "kinetic_energy": "Si 83%, Se 17%", "motion": "stretches Si–Se"}], "all_absorbing_lines_cm-1": [53, 54, 56, 65, 78, 80, 91, 98, 102, 116, 137, 147, 151, 159, 162, 168, 174, 187, 188, 195, 198, 200, 205, 206, 209, 212, 213, 290, 345, 366, 387, 429, 429], "their_relative_intensities": [0, 0, 0, 0, 0, 0, 1, 0, 0, 1, 4, 2, 0, 2, 0, 0, 0, 3, 2, 4, 4, 1, 3, 2, 0, 5, 1, 100, 5, 63, 17, 16, 82]}, "ground_state": {"method": "r²SCAN", "program": "dft", "energy_above_hull_meV_per_atom": 19, "magnetic_order": "none"}, "notes_on_the_results": {"notes": ["The second strongest line, at 429 cm⁻¹, is 82% as strong as the strongest, so a small error could make them change places.", "The Born charges, as means over directions and each element's atoms, are 0.87 for Cu, 2.80 for Si and −1.51 for Se."]}, "run_times": {"this_property": ["r²SCAN DFPT Γ-point phonons, permittivity and Born charges with their ground state (12 atoms, 180 k-points): 57 min on 16 vCPUs (AMD EPYC)."]}}